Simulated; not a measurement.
{"formula": "Hf2MnPt9", "space_group": "P4/mmm", "property": "magnetocrystalline anisotropy and orbital moments", "method": {"name": "r²SCAN with spin–orbit coupling, in the projected form, by second variation, summed by tetrahedra", "program": "dft", "known_error": "On 20 ferromagnetic metals in our tests, given their measured structures and orders, it had the measured easy direction for 16 and the anisotropy constant within a factor of two for 10, but another order can reverse its sign. r²SCAN has no unique form for spins that can tilt. On 60 random magnets with small cells, in the DFT code but with smearing, older PAW data and coarser k-meshes, the spin–orbit part in its multicollinear form, which we trust less, differed from the projected form's by a median of 21%, and had the other sign for 6. In the projected form, second variation came within 10% of self-consistent runs for 56 of the 58 of those that had both."}, "notes": ["These values belong to the calculated collinear order, which may well not be the real one, and another order would have others.", "With so heavy an element, second variation can be a third off a self-consistent result.", "The anisotropy is for 0 K, and includes the dipolar energy. We haven't tested the orbital moments against measurements.", "An element's sites are numbered as they come in the structure.", "The remaining notes are on the crystal's structure and ground state.", "r²SCAN can give a metal moments that are too large, or that the real one lacks, and can choose the wrong order."], "caution": "The crystal's structure or ground state is in some doubt; see the notes after the results.", "values": {"anisotropy_constant_MJ_per_m3": -0.79, "anisotropy_energy_meV_per_magnetic_atom": -0.93, "easy_plane_at_right_angles_to": "c", "direction_is_clear_of_the_k_point_error": true, "orbital_moments_μB": {"spins along c": {"Mn": 0.029, "Pt1": -0.003, "Pt3": 0.006, "Pt4": 0.018}, "spins along [110]": {"Mn": 0.026, "Pt1": 0.003, "Pt3": 0.006, "Pt4": 0.015}}}, "structure": {"cell": {"a": 3.984, "c": 11.896}, "sites": [["Hf", "2g", 0, 0, 0.3277], ["Mn", "1a", 0, 0, 0], ["Pt", "1c", 0.5, 0.5, 0], ["Pt", "2e", 0, 0.5, 0.5], ["Pt", "2h", 0.5, 0.5, 0.3323], ["Pt", "4i", 0, 0.5, 0.1643]], "relaxed_in": "r²SCAN", "starting_structure": "a calculated one from the Alexandria database"}, "ground_state": {"method": "r²SCAN", "program": "dft", "energy_above_hull_meV_per_atom": 0, "magnetic_order": "antiferromagnetic", "kind_of_order_is_decided_in_this_method": false}, "notes_on_the_results": {"notes": ["In the calculated order, spins are parallel out to 11.27 Å, and opposed in all of the Mn–Mn pairs at 11.90 Å and in none at 11.95 Å. The real crystal's pattern can be another.", "Spin–orbit coupling is added to the collinear state by second variation. In r²SCAN the spin moments within atomic spheres are Mn ±4.23, Pt1 ±0.17, Pt4 ±0.12 μB.", "The spins lie in the plane at right angles to c. Along c they cost 0.93 meV per magnetic atom more, so K = −0.79 MJ/m³, to within about 0.07 from the k-points and how they are summed. Within the plane, [110] is easier than a by 0.11 meV per magnetic atom.", "In meV per magnetic atom, the energy along [110] less that along c is made of −0.82 from spin–orbit coupling in second variation with smearing, +0.02 from removing the smearing and −0.12 from the dipolar fields between the atoms (without a sample's shape). Half the change in each element's spin–orbit energy is Hf −0.19, Mn +0.13, Pt −0.69. That splits what two elements cause together equally between them, and would add up to the first part if second order were exact.", "Orbital moments are means over a site's atoms, projected on orthogonalised (Löwdin) atomic orbitals, in second variation, and positive where parallel to the atom's spin.", "The dipolar part is summed over the spin density of the run without spin–orbit coupling. It leaves out each atom's field on itself, taking an atom to be all the points that lie nearest to it.", "In its projected form, r²SCAN sees the spin density only along the direction that is being tested, so a tilt of the spins away from that direction has no exchange field.", "The finest k-mesh has 2,646 points. The directions' energies are summed on it by tetrahedra, which have no smearing but converge more slowly with the k-mesh. The density, the spin and orbital moments and the elements' shares have a Gaussian smearing of 0.1 eV. The PAW data and the cutoff, of 627 eV, are the defaults of the DFT code.", "The remaining notes are on the crystal's structure and ground state.", "The magnetic order is undecided, since the lowest states are too close to rank with confidence."]}, "run_times": {"this_property": ["r²SCAN single point (24 atoms, 98 k-points, spin-polarised): 57 s on 8 vCPUs (Intel Xeon).", "NumPy and SciPy, dipolar sum over the spin density: 16 s on 8 vCPUs (Intel Xeon).", "r²SCAN single point with force-theorem magnetic anisotropy, continued from the converged state, 3 runs (24 atoms, 98 k-points, spin-polarised): from 3.0 min to 17 min (2,646-point k-mesh for the non-self-consistent bands) on 8 vCPUs (Intel Xeon), summing to 28 min.", "Together these used 4.0 vCPU-hours."]}}